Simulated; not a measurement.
{"formula": "Li2Te", "space_group": "Fm-3m", "property": "the cohesive energy, and the share of it that comes from correlation", "method": {"name": "AFQMC on cohesion, starting from the crystal as relaxed in r²SCAN", "program": "Our DFT code; VASP 6.6.1", "as_run": ["Our DFT code calculated the energy by auxiliary-field quantum Monte Carlo (AFQMC) for the structure that r²SCAN relaxed, in a supercell of 12 atoms at one k-point, with a basis made from PBEsol's orbitals. VASP carried it to the infinite crystal by the random-phase approximation (RPA) on Hartree–Fock orbitals."], "by_quantity": ["cohesive energy: AFQMC"], "in_general": "Auxiliary-field quantum Monte Carlo (AFQMC), without a constraint, in a supercell of up to 168 electrons, carried to the infinite crystal by Hartree–Fock and the random-phase approximation (RPA). It leaves out vibrations and spin–orbit coupling. Our DFT code does the random walk, with harder atomic datasets than a ground state's, at their own cutoff. VASP gives Hartree–Fock and the RPA. Our own scripts choose the supercells, extrapolate in the basis and the k-mesh, and add the parts.", "caveats": ["The error is judged from tests against measurements, the walk's noise and the supercell's shape."]}, "notes": ["Our DFT code calculated the energy by auxiliary-field quantum Monte Carlo (AFQMC) for the structure that r²SCAN relaxed, in a supercell of 12 atoms at one k-point, with a basis made from PBEsol's orbitals. VASP carried it to the infinite crystal by the random-phase approximation (RPA) on Hartree–Fock orbitals.", "All of these leave out spin–orbit coupling, which lowers a free atom of Te. That would make a measured cohesive energy lower by up to 0.09 eV per atom, which the error doesn't include.", "The error is judged from tests against measurements, the walk's noise and the supercell's shape. Much of it cancels between two forms of one formula, whose corrections have differed by about 0.02 eV per atom in our runs. The walk had 104 orbitals, and was carried to a complete basis by walking with more for each electron in a cell of 3 atoms."], "structure": {"cell": {"a": 6.512}, "sites": [["Li", "8c", 0.25, 0.25, 0.25], ["Te", "4a", 0, 0, 0]], "relaxed_in": "r²SCAN", "starting_structure": "a measured one from the Crystallography Open Database"}, "values": {"cohesive_energy_by_AFQMC_in_eV_per_atom": 3.12, "correction_by_AFQMC_to_the_cohesive_energy_in_eV_per_atom": 0.12, "share_of_the_cohesive_energy_that_comes_from_correlation_in_%": 32}, "notes_on_the_results": {"notes": ["Cohesive energy by AFQMC: 3.12 ± 0.06 eV per atom, from free atoms that are calculated in the same way, without zero-point motion.", "r²SCAN itself gives 3.00 eV per atom, so the correction by AFQMC is 0.12 ± 0.06.", "On the same structure, Hartree–Fock gives 2.13 eV per atom, and with the RPA's correlation on its orbitals it gives 2.85. The walk adds 0.27 to that, since the RPA overstates the free atoms' correlation more than the crystal's. So correlation gives 32 ± 1% of the cohesive energy."], "on_the_method": {"uncertainty_of_the_calculation": {"cohesive energy": "0.06 eV per atom"}}}, "run_times": {"this_calculation": ["Our DFT code, PBEsol ground state (3 atoms, 4×4×4 k-mesh): 2 s on 4 vCPUs (AMD EPYC).", "Our DFT code, free-projection AFQMC energy with its PBEsol orbitals, 4 runs (1 k-point): from 7 s (3 atoms, 8 correlated electrons, 26 orbitals, statistical error of 0.3 meV per atom) to 1.9 min (12 atoms, 32 correlated electrons, 104 orbitals, statistical error of 0.4 meV per atom) on 16 vCPUs, summing to 3.2 min."]}}